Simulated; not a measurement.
{"formula": "Sr2ScRh4As3", "space_group": "P-4m2", "property": "orbital make-up of the electronic states", "method": {"name": "r²SCAN, with Löwdin's projections of the states", "program": "our DFT code", "known_error": "In our tests on 61 crystals, our DFT code and VASP agreed within 0.05 eV on a centre and 1 point on a share nine times in ten, but another choice of orbitals often changes a share by 10 to 60% of itself, and typically moves a centre by 0.1 eV, or by 0.3 for an early metal's d and 0.7 for a metal's p."}, "notes": ["Our DFT code projects the states on free atoms' orbitals, made orthogonal by Löwdin's method, and our own script averages over energy, so counts and shares are approximate.", "A shell's centre is the mean energy of the middle 80% of its filled states, over all its element's atoms, and its marks are the means around their 10% and 90% points. Its count includes its share of the bonds, so a formally empty shell has one too.", "Energies are from the Fermi level, and states are counted down to −12 eV, or −17 for Sc 3d, As 4s and As 4p. A shell may have gaps between its marks, so its centre is a mean and needn't be a level. Weight in a distant band can pull a mark far out, and the centre too.", "Densities of states are of both spins, and are converged to about 5%, except beside narrow peaks and in dips. Those at the Fermi level are averaged over about 0.1 eV, so beside a steep edge they take in its tail.", "The rest of the states lies in shells that aren't named, such as most elements' outer s, or in no orbital, as between the atoms. Most metals' empty p shells aren't projected on, so their neighbours' counts and shares take in part of that weight.", "The empty d shell of Sr is projected on for the shares, and not for the counts.", "The d shells of Sr and Sc are wide enough to take in part of the neighbours' states, so their weight in the filled states and at the Fermi level can be too high."], "structure": {"cell": {"a": 4.164, "c": 10.932}, "sites": [["Sr", "2g", 0, 0.5, 0.2597], ["Sc", "1a", 0, 0, 0], ["Rh", "1c", 0.5, 0.5, 0.5], ["Rh", "1d", 0, 0, 0.5], ["Rh", "2g", 0, 0.5, 0.8547], ["As", "1b", 0.5, 0.5, 0], ["As", "2g", 0, 0.5, 0.6286]], "relaxed_in": "r²SCAN", "starting_structure": "a calculated one from the Alexandria database"}, "values": {"filled_shells": {"Sc 3d": {"electrons_per_atom": 1.8, "centre_eV": -2.52, "lower_mark_eV": -5.6, "upper_mark_eV": -0.4}, "Rh 4d": {"electrons_per_atom": 8.5, "centre_eV": -2.68, "lower_mark_eV": -4.8, "upper_mark_eV": -1.2}, "As 4s": {"electrons_per_atom": 1.6, "centre_eV": -11.86, "lower_mark_eV": -12.3, "upper_mark_eV": -7.9}, "As 4p": {"electrons_per_atom": 3.8, "centre_eV": -4.11, "lower_mark_eV": -5.6, "upper_mark_eV": -0.9}}, "states_at_the_fermi_level_per_eV_per_atom": 0.39, "mean_states_per_eV_per_atom_in_ranges_from_the_fermi_level": {"−1.5 to 0 eV": 0.53, "−0.3 to 0 eV": 0.55, "0 to 0.3 eV": 0.41, "0 to 1.5 eV": 0.51}, "shares_at_the_fermi_level_percent": {"Rh 4d": 39, "As 4p": 22, "Sr 4d": 15, "Sc 3d": 11, "As 4s": 2, "the rest": 11}, "states_at_the_fermi_level_per_eV_per_atom_of_its_element": {"Sr 4d": 0.29, "Sc 3d": 0.41, "Rh 4d": 0.38, "As 4s": 0.028, "As 4p": 0.29}}, "ground_state": {"method": "r²SCAN", "program": "our DFT code", "energy_above_hull_meV_per_atom": 57, "magnetic_order": "none"}, "notes_on_the_results": {"notes": ["Within 1.5 eV of the Fermi level the density of states, per eV and atom and averaged over about 0.1 eV, is highest (0.95) at the lower end of that range. Within 1.5 eV of the Fermi level it is lowest (0.31) at +1.10 eV."]}, "run_times": {"this_property": ["Our DFT code, r²SCAN single point with density of states, 2 runs (10 atoms, 324 k-points, 1,536-point k-mesh for the density of states): 30 to 48 s each on 16 vCPUs (AMD EPYC).", "Of these, the runs added for the analysis of the shells (methods run: r²SCAN) used 8.0 vCPU-minutes.", "Of these, the runs added for the analysis of the Fermi level (methods run: r²SCAN) used 13 vCPU-minutes.", "A calculation may also rest on runs that weren't added for it."]}}